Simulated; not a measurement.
{"formula": "TbRu2CP", "space_group": "Cmcm", "property": "orbital make-up of the electronic states", "method": {"name": "r²SCAN, with Löwdin's projections of the states", "program": "our DFT code", "known_error": "In our tests on 61 crystals, our DFT code and VASP agreed within 0.05 eV on a centre and 1 point on a share nine times in ten, but another choice of orbitals often changes a share by 10 to 60% of itself, and typically moves a centre by 0.1 eV, or by 0.3 for an early metal's d and 0.7 for a metal's p."}, "notes": ["Our DFT code projects the states on free atoms' orbitals, made orthogonal by Löwdin's method, and our own script averages over energy, so counts and shares are approximate.", "A shell's centre is the mean energy of the middle 80% of its filled states, over all its element's atoms, and its marks are the means around their 10% and 90% points. Its count includes its share of the bonds, so a formally empty shell has one too.", "Energies are from the Fermi level, and states are counted down to −12 eV, or −17 for Tb 5d, C 2p and P 3p. A shell may have gaps between its marks, so its centre is a mean and needn't be a level. Weight in a distant band can pull a mark far out, and the centre too.", "Densities of states are of both spins, and are converged to about 5%, except beside narrow peaks and in dips. Those at the Fermi level are averaged over about 0.1 eV, so beside a steep edge they take in its tail.", "The rest of the states lies in shells that aren't named, such as most elements' outer s, or in no orbital, as between the atoms. Most metals' empty p shells aren't projected on, so their neighbours' counts and shares take in part of that weight.", "The d shell of Tb is wide enough to take in part of the neighbours' states, so its weight in the filled states and at the Fermi level can be too high.", "The remaining notes are on the crystal's structure and ground state.", "Tb is calculated as trivalent, with its 4f electrons held in the core, so their moment and levels are left out. Its PAW file is pslibrary's, regenerated with an added f projector that was set by agreement with VASP."], "values": {"filled_shells": {"Tb 5d": {"electrons_per_atom": 2.1, "centre_eV": null, "lower_mark_eV": null, "upper_mark_eV": -0.6}, "Ru 4d": {"electrons_per_atom": 7.2, "centre_eV": -3.31, "lower_mark_eV": -6.2, "upper_mark_eV": -0.8}, "C 2p": {"electrons_per_atom": 3.0, "centre_eV": -4.65, "lower_mark_eV": -6.1, "upper_mark_eV": -2.1}, "P 3p": {"electrons_per_atom": 3.5, "centre_eV": -5.15, "lower_mark_eV": -6.6, "upper_mark_eV": -2.0}}, "states_at_the_fermi_level_per_eV_per_atom": 0.3, "mean_states_per_eV_per_atom_in_ranges_from_the_fermi_level": {"−1.5 to 0 eV": 0.6, "−0.3 to 0 eV": 0.4, "0 to 0.3 eV": 0.26, "0 to 1.5 eV": 0.42}, "shares_at_the_fermi_level_percent": {"Ru 4d": 62, "Tb 5d": 17, "C 2p": 7, "P 3p": 6, "the rest": 7}, "states_at_the_fermi_level_per_eV_per_atom_of_its_element": {"Tb 5d": 0.25, "Ru 4d": 0.47, "C 2p": 0.11, "P 3p": 0.089}}, "structure": {"cell": {"a": 3.784, "b": 10.955, "c": 7.037}, "sites": [["Tb", "4c", 0, 0.4554, 0.25], ["Ru", "8f", 0, 0.1657, 0.0535], ["C", "4a", 0, 0, 0], ["P", "4c", 0, 0.7308, 0.25]], "relaxed_in": "r²SCAN", "starting_structure": "a calculated one from the Materials Project"}, "ground_state": {"method": "r²SCAN", "program": "our DFT code", "energy_above_hull_meV_per_atom": 0, "magnetic_order_without_4f_moments": "none"}, "notes_on_the_results": {"notes": ["Part of Tb 5d lies far down, among the s bands, which pull its lower mark down to −10.0 eV, and can pull its centre too, which comes out at −3.50 eV, so neither is given as a value.", "Within 1.5 eV of the Fermi level the density of states, per eV and atom and averaged over about 0.1 eV, is highest (0.88) at −0.90 eV. Within 1.5 eV of the Fermi level it is lowest (0.24) at +0.30 eV."]}, "run_times": {"this_property": ["Our DFT code, r²SCAN single point with density of states (10 atoms, 500 k-points, 3,240-point k-mesh for the density of states): 31 s on 16 vCPUs (AMD EPYC)."]}}